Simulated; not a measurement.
{"formula": "Na4U3NpN8", "space_group": "R-3m", "property": "Bader charges", "method": {"name": "r²SCAN, with Bader's analysis of the density", "program": "our DFT code", "known_error": "In our tests on over 100 crystals, our DFT code's and VASP's mean charges of an element differed by 0.01 e in the median, and by about 0.3 e at most, in perchlorates, where our DFT code's match a calculation with all the electrons."}, "notes": ["Sites are numbered by element in the order of the structure's list, and are given only where an element's atoms differ by 0.05 e or more.", "A range is over the atoms of one site, which the magnetic order or its distortion makes unlike.", "A Bader charge is not an oxidation state: in a salt it's usually smaller, and in an alloy it also counts how the atoms share the space.", "Our own script averages the atoms' charges, and gives any maximum of the density on a bond between two like atoms of a non-metal or metalloid to those atoms.", "The values leave out spin–orbit coupling.", "The remaining notes are on the crystal's structure and ground state.", "A partly filled 5f shell has several states in r²SCAN, and a calculation can end in one that is up to 0.1 eV per atom above the lowest, with another gap and another ranking of the magnetic orders. In our tests against measurement, r²SCAN bound U₂N₃ too strongly, by 0.12 to 0.15 eV per atom, though it had UN's formation energy right.", "The ground state's moments on uranium and neptunium are the spins alone, without the orbital moments that spin–orbit coupling brings. The real moments on uranium and neptunium, and their order, may be quite different, or they may vanish.", "r²SCAN puts the filled 5f levels of uranium and neptunium too high and the empty ones too low, so the real gap may be much wider than r²SCAN's.", "The ground state's two gaps alone don't show whether spin–orbit coupling has inverted the bands.", "With spin–orbit coupling a gap in r²SCAN is usually too narrow, unless the bands are inverted, so it needn't be nearer the real one than the gap without.", "r²SCAN can choose the wrong magnetic order, or give one to a crystal that really has none."], "caution": "The crystal's structure or ground state is in some doubt; see the notes after the results.", "structure": {"cell": {"a": 7.035, "c": 16.824}, "sites": [["Na", "3a", 0, 0, 0], ["Na", "9e", 0.5, 0, 0], ["U", "9d", 0.5, 0, 0.5], ["Np", "3b", 0, 0, 0.5], ["N", "6c", 0, 0, 0.2288], ["N", "18h", 0.1604, 0.8396, 0.1059]], "relaxed_in": "r²SCAN", "starting_structure": "a calculated one from the Alexandria database"}, "values": {"mean_charges_e": {"Na": 0.84, "U": 2.38, "Np": 2.12, "N": -1.58}, "charges_of_unlike_sites_e": {"U": {"from": 2.34, "to": 2.45}}, "mean_basin_volumes_Å3": {"Na": 9.1, "U": 16.7, "Np": 17.8, "N": 17.0}}, "ground_state": {"method": "r²SCAN", "program": "our DFT code", "energy_above_hull_meV_per_atom": 7, "magnetic_order": "ferromagnetic", "kind_of_order_is_decided_in_this_method": false}, "notes_on_the_results": {"notes": ["The remaining notes are on the crystal's structure and ground state.", "A distortion to a lower symmetry strains the crystal by up to 0.3% and shifts atoms by up to 0.06 Å, which is averaged out in the structure that is given."]}, "run_times": {"this_property": ["Our DFT code, r²SCAN single point with Bader charges (32 atoms, 512 k-points, spin-polarised): 26 min on 16 vCPUs (AMD EPYC)."]}}